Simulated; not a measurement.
{"formula": "C16H18ClNO2", "space_group": "P2_1", "property": "spin–orbit splittings at the band edges", "method": {"name": "r²SCAN with spin–orbit coupling", "program": "dft", "known_error": "In our tests on 11 semiconductors with no atom heavier than tellurium, r²SCAN's split-off energies were typically 5% under the measured ones (in Carrier and Wei, arXiv:cond-mat/0403409), while its gaps are usually too narrow, and its spin splittings have had only one test against measurement (Sakano et al., arXiv:1205.3005)."}, "notes": ["The bands, and so the gap, were made self-consistent with spin–orbit coupling, with no atom moved.", "Coordinates of k are in the reciprocal axes of the conventional cell.", "The remaining notes are on the crystal's structure and ground state.", "In a crystal of molecules, the gap in r²SCAN+rVV10 was typically 35 to 45% narrower than by G₀W₀ in our tests."], "structure": {"cell": {"a": 8.845, "b": 5.913, "c": 13.637, "beta": 100.17}, "sites": [["C", "2a", 0.0043, 0, 0.2832], ["C", "2a", 0.0374, 0.6455, 0.7968], ["C", "2a", 0.0782, 0.3017, 0.7105], ["C", "2a", 0.094, 0.6767, 0.0406], ["C", "2a", 0.1602, 0.5926, 0.8726], ["C", "2a", 0.2033, 0.2502, 0.7842], ["C", "2a", 0.1882, 0.7452, 0.9623], ["C", "2a", 0.2277, 0.9344, 0.5452], ["C", "2a", 0.243, 0.3945, 0.8655], ["C", "2a", 0.2948, 0.1371, 0.5237], ["C", "2a", 0.3095, 0.784, 0.613], ["C", "2a", 0.4442, 0.1878, 0.5694], ["C", "2a", 0.4192, 0.2559, 0.1595], ["C", "2a", 0.4598, 0.8298, 0.6598], ["C", "2a", 0.4529, 0.1691, 0.2669], ["C", "2a", 0.4759, 0.5337, 0.3641], ["H", "2a", -0.0274, 0.6738, 0.0072], ["H", "2a", 0.0275, 0.2998, 0.1984], ["H", "2a", 0.0456, 0.1873, 0.6483], ["H", "2a", 0.102, 0.0405, 0.3403], ["H", "2a", 0.1113, 0.8934, 0.5097], ["H", "2a", 0.1107, 0.7972, 0.1023], ["H", "2a", 0.1286, 0.5081, 0.0688], ["H", "2a", 0.1586, 0.9177, 0.9374], ["H", "2a", 0.2322, 0.2579, 0.4719], ["H", "2a", 0.2702, 0.0981, 0.7794], ["H", "2a", 0.2568, 0.627, 0.6308], ["H", "2a", 0.3357, 0.3466, 0.9251], ["H", "2a", 0.3431, 0.1213, 0.2873], ["H", "2a", 0.3583, 0.8905, 0.0614], ["H", "2a", 0.3944, 0.6111, 0.0493], ["H", "2a", 0.4201, 0.8033, 0.9588], ["H", "2a", 0.4817, 0.5122, 0.7347], ["H", "2a", 0.4987, 0.344, 0.5533], ["O", "2a", 0.3208, 0.151, 0.099], ["O", "2a", 0.5039, 0.9222, 0.8636], ["N", "2a", 0.3527, 0.757, 0.0107], ["Cl", "2a", 0.2873, 0.5987, 0.3102]], "relaxed_in": "r²SCAN+rVV10", "starting_structure": "a measured one from the Crystallography Open Database"}, "values": {"r²SCAN_gap_without_the_coupling_eV": 4.36, "r²SCAN_gap_with_the_coupling_eV": 4.36, "valence_top_at": "near k = (0.08, 0, −0.38)", "conduction_bottom_at": "near k = (0.08, 0, −0.38)", "valence_spin_splitting_meV": 1, "valence_spin_splitting_coefficient_α_eV_Å": "under 0.05", "conduction_spin_splitting_meV": 0}, "ground_state": {"method": "r²SCAN+rVV10", "program": "dft", "energy_above_hull_meV_per_atom": 165, "magnetic_order": "none"}, "notes_on_the_results": {"notes": ["Without the coupling, neither edge is a threefold level that lies clear of the other bands, so no split-off energy is given.", "Spins at the valence edge: the band's two branches lie 1.2 meV apart. The edge lies 0.091 Å⁻¹ from the zone-boundary point k = (0, 0, 0.5), where time reversal makes them meet, and under 1 meV higher than the band there. Near that point they have no splitting that is linear in k, or one with a coefficient under 0.05 eV Å. The fit gives about 0.009, which is too small to be resolved here.", "Spins at the conduction edge: the band's two branches lie within 1 meV of each other. The edge lies 0.091 Å⁻¹ from the zone-boundary point k = (0, 0, 0.5), where time reversal makes them meet, and 5.1 meV lower than the band there. That is more than the splitting, so the edge has been moved by something else, and no linear coefficient describes it.", "The remaining notes are on the crystal's structure and ground state.", "Its volume ends 8% smaller than in the measured structure from which it began. The calculation leaves out thermal and zero-point expansion."]}, "run_times": {"this_property": ["r²SCAN single point, 2 runs (76 atoms): 30 s (18 k-points) and 37 s (72 k-points) on 16 vCPUs (Intel Xeon).", "r²SCAN single point with band energies, 3 runs (76 atoms, 18 k-points): from 28 s (bands at 20 k-points) to 62 s (bands at 48 k-points) on 16 vCPUs (Intel Xeon), summing to 2.1 min.", "r²SCAN+SOC single point with band energies (76 atoms, 18 k-points, with a search for the band edges over many further k-points): 7.1 min on 16 vCPUs (Intel Xeon).", "Together these used 2.7 vCPU-hours."]}}